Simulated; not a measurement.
{"formula": "Th6RuSn2", "space_group": "P-62m", "property": "plasma frequency and Fermi velocity", "method": {"name": "r²SCAN", "program": "The DFT code and BoltzTraP2 26.3.1", "known_error": "In our tests on 28 metals, its plasma frequencies missed the measured ones by 13% in the median and were mostly too high, most of all in the magnets Fe and FeSn, at 1.7 and 2.6 times the measured."}, "notes": ["BoltzTraP2 interpolated the bands from 1104 irreducible k-points. The sums over the Fermi surface are at 300 K, without spin–orbit coupling. The plasma frequency is Drude's, unscreened. All electrons are taken to have one mean free path λ, which isn't calculated. Correlations that make electrons heavier are left out."], "values": {"plasma_frequency_eV": 2.63, "rms_fermi_velocity_1e5_m_per_s": 2.94, "resistivity_times_mean_free_path_1e-16_ohm_m2": 22.7, "lowest_plasma_frequency_eV": 2.09, "highest_plasma_frequency_eV": 3.47, "resistivity_times_mean_free_path_along_best_axis_1e-16_ohm_m2": 13.7, "resistivity_times_mean_free_path_along_worst_axis_1e-16_ohm_m2": 34.1}, "structure": {"cell": {"a": 8.677, "c": 4.016}, "sites": [["Th", "3f", 0.4087, 0, 0], ["Th", "3g", 0.7571, 0, 0.5], ["Ru", "1a", 0, 0, 0], ["Sn", "2d", "1/3", "2/3", 0.5]], "relaxed_in": "r²SCAN", "starting_structure": "a calculated one from the Alexandria database"}, "ground_state": {"method": "r²SCAN", "program": "dft", "energy_above_hull_meV_per_atom": 13, "magnetic_order": "none"}, "notes_on_the_results": {"notes": ["The plasma frequency is 2.09 eV in the ab plane and 3.47 along c, with a root mean square of 2.63. On their own k-mesh, these sums have 0.89 states per eV and atom at the Fermi level.", "The resistivity times λ is 34.1 × 10⁻¹⁶ Ω m² in the ab plane and 13.7 along c, with a harmonic mean of 22.7."]}, "run_times": {"this_property": ["r²SCAN single point with band energies (9 atoms, 250 k-points, bands at 42 k-points): 45 s on 4 vCPUs (Intel Xeon).", "r²SCAN single point with band energies, 8 runs (9 atoms, 250 k-points): from 17 s (bands at 192 k-points) to 83 s (bands at 1,104 k-points) on 16 vCPUs (Intel Xeon), summing to 7.2 min.", "BoltzTraP2, band interpolation and Boltzmann transport, 5 runs (9 atoms): from 3 s (10 bands, 42 irreducible k-points) to 13 s (10 bands, 1,104 irreducible k-points) on 4 vCPUs (AMD EPYC), summing to 29 s.", "Together these used 2.0 vCPU-hours."]}}